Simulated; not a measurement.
{"formula": "AgCd3Cl8", "space_group": "C2/m", "property": "orbital make-up of the electronic states", "method": {"name": "r²SCAN+rVV10, with Löwdin's projections of the states", "program": "our DFT code", "known_error": "In our tests on 61 crystals, our DFT code and VASP agreed within 0.05 eV on a centre and 1 point on a share nine times in ten, but another choice of orbitals often changes a share by 10 to 60% of itself, and typically moves a centre by 0.1 eV, or by 0.3 for an early metal's d and 0.7 for a metal's p."}, "notes": ["Our DFT code projects the states on free atoms' orbitals, made orthogonal by Löwdin's method, and our own script averages over energy, so counts and shares are approximate.", "A shell's centre is the mean energy of the middle 80% of its filled states, over all its element's atoms, and its marks are the means around their 10% and 90% points. Its count includes its share of the bonds, so a formally empty shell has one too.", "In our tests against measurement (in arXiv:1505.05245 and arXiv:2007.11150), r²SCAN put the d states of Zn and Cd 1.6 to 3.2 eV too high.", "Energies are from the valence-band top, and states are counted down to −12 eV, or −17 for Cd 4d and Cl 3p. A shell may have gaps between its marks, so its centre is a mean and needn't be a level. Weight in a distant band can pull a mark far out, and the centre too.", "The shares of the highest filled and the lowest empty state are means over any states that are degenerate with them. Those within 0.3 eV can differ, since a flatter band nearby can outweigh that state.", "The rest of the states lies in shells that aren't named, such as most elements' outer s, or in no orbital, as between the atoms. Most metals' empty p shells aren't projected on, so their neighbours' counts and shares take in part of that weight.", "The remaining notes are on the crystal's structure and ground state.", "Without a U, the gap in r²SCAN+rVV10 of a compound with moments on an open d shell can be several times too narrow.", "r²SCAN+rVV10 can choose the wrong magnetic order, or give one to a crystal that really has none."], "values": {"filled_shells": {"Ag 4d": {"electrons_per_atom": 9.5, "centre_eV": -3.17, "lower_mark_eV": -4.5, "upper_mark_eV": -1.1}, "Cd 4d": {"electrons_per_atom": 10.0, "centre_eV": -7.16, "lower_mark_eV": -7.4, "upper_mark_eV": -6.6}, "Cl 3p": {"electrons_per_atom": 5.6, "centre_eV": -2.23, "lower_mark_eV": -4.2, "upper_mark_eV": -0.8}}, "shares_within_0.3_eV_of_the_valence_band_top_percent": {"Cl 3p": 71, "Ag 4d": 28, "the rest": 1}, "shares_within_0.3_eV_of_the_conduction_band_bottom_percent": {"Cl 3p": 62, "Ag 4d": 35, "the rest": 2}, "shares_of_the_highest_filled_state_percent": {"Cl 3p": 72, "Ag 4d": 28, "the rest": 1}, "shares_of_the_lowest_empty_state_percent": {"Cl 3p": 59, "Ag 4d": 38, "the rest": 3}}, "structure": {"cell": {"a": 12.183, "b": 7.75, "c": 7.354, "beta": 122.83}, "sites": [["Ag", "2a", 0, 0, 0], ["Cd", "2b", 0, 0.5, 0], ["Cd", "4f", 0.25, 0.25, 0.5], ["Cl", "4i", 0.2384, 0, 0.2337], ["Cl", "4i", 0.2435, 0, 0.7356], ["Cl", "8j", -0.0019, 0.2567, 0.2473]], "relaxed_in": "r²SCAN+rVV10", "starting_structure": "a calculated one from the Alexandria database"}, "ground_state": {"method": "r²SCAN+rVV10", "program": "our DFT code", "energy_above_hull_meV_per_atom": 18, "magnetic_order": "antiferromagnetic"}, "run_times": {"this_property": ["Our DFT code, r²SCAN+rVV10 single point with density of states (24 atoms, 48 k-points, 336-point k-mesh for the density of states, spin-polarised): 77 s on 16 vCPUs (AMD EPYC)."]}}